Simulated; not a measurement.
{"formula": "ErPO4", "space_group": "I4_1/amd", "property": "the electronic and static permittivities, Born charges and optical vibrations at Γ", "method": {"name": "the dielectric response, starting from the crystal as relaxed in r²SCAN+rVV10", "program": "our DFT code", "run_in": "r²SCAN+rVV10", "as_run": ["Our DFT code calculated the response to a field by perturbation theory in r²SCAN, and the vibrations at Γ from displacements in r²SCAN+rVV10, for the relaxed crystal."], "by_quantity": ["birefringence: r²SCAN, of the electrons alone, at long wavelengths; in size", "electronic permittivity: r²SCAN", "refractive index: r²SCAN, of the electrons alone, at long wavelengths"], "in_general": "Perturbation theory gives the electronic permittivity and, except in most magnets, the Born charges. Where it can't take the ground state's functional, another stands in. Harmonic vibrations give the ions' part. Against measurements, r²SCAN's electronic permittivity was typically 5% off (HSE06's 2%), at worst 31% high or 66% low, and the top frequency 3%. Across 120 crystals, r²SCAN's static permittivity was typically 4% off below 20, and 21% above. Our DFT code gives the electrons' response and force constants. A repeat uses VASP. Our own scripts take slopes where runs give only forces or Berry phases, impose symmetry and sum rules, find the modes, and apply Gonze and Lee's formulas.", "caveats": ["Our PAW files hold the 4f electrons of Er in the core, as those of a trivalent ion, so its 4f moments and levels are left out unless a method treats that shell by name."]}, "notes": ["Our DFT code calculated the response to a field by perturbation theory in r²SCAN, and the vibrations at Γ from displacements in r²SCAN+rVV10, for the relaxed crystal."], "structure": {"origin_choice": 2, "cell": {"a": 6.807, "c": 5.964}, "sites": [["Er", "4a", 0, 0.75, 0.125], ["P", "4b", 0, 0.25, 0.375], ["O", "16h", 0, 0.0734, 0.2137]], "relaxed_in": "r²SCAN+rVV10", "starting_structure": "a measured one from the Crystallography Open Database"}, "values": {"electronic_permittivity": "3.13 (in r²SCAN)", "static_permittivity": 8.3, "refractive_index": "1.769 (in r²SCAN)", "birefringence": "0.093 (in r²SCAN)", "lowest_optical_vibration_at_Γ_in_cm⁻¹": 111, "highest_vibration_at_Γ_without_the_longitudinal_shift_in_cm⁻¹": 1071, "highest_vibration_at_Γ_with_the_longitudinal_shift_in_cm⁻¹": 1197}, "notes_on_the_results": {"notes": ["Electronic permittivity ε∞, with the ions held: 3.02 in the plane of a and b and 3.35 along c, with a mean of 3.13. Well below the gap and above the vibrations, the mean gives a refractive index of 1.769, and the birefringence is 0.093, with the higher index for a field along c.", "Born charges in e, as means over directions: Er +3.91, P +3.73 (principal values +3.41, +3.41 and +4.37), O −1.91 (principal values −2.90, −1.79 and −1.05).", "Static permittivity, with the ions free and the cell held: 7.88 in the plane of a and b and 9.10 along c, with a mean of 8.29. Of the 5.16 that the ions add to the mean, 2.38 comes from the vibration at 208 cm⁻¹ (kinetic energy 50% O, 34% Er and 16% P), 1.53 from that at 272 cm⁻¹ (55% O, 35% Er and 10% P) and 0.53 from that at 998 cm⁻¹ (60% O and 40% P). The polar vibrations' mean frequency, weighted by what each adds and taken over inverse squares, is 255 cm⁻¹.", "Optical vibrations at Γ, without the longitudinal shift, run from 111 to 1071 cm⁻¹, and number 33. The lowest one's kinetic energy is 100% O, and the highest one's 61% O and 39% P. With the field that a long polar wave brings, the highest frequency in any direction is 1197 cm⁻¹, and that vibration's kinetic energy is 53% O and 46% P."]}, "run_times": {"this_calculation": ["Our DFT code, r²SCAN+rVV10 finite-difference Γ-point phonons with their ground state (12 atoms, 4×4×4 k-mesh): 1.8 min on 16 vCPUs (Intel Xeon).", "Our DFT code, r²SCAN DFPT permittivity and Born charges with their ground state (12 atoms, 4×4×4 k-mesh): 69 s on 4 vCPUs (Intel Xeon).", "Together these used 33 vCPU-minutes."]}}